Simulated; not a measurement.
{"formula": "Mg14NiVO16", "space_group": "P4/mmm", "property": "magnetic ordering temperature, exchange couplings and magnons", "method": {"name": "r²SCAN linear response, with a classical Monte Carlo", "program": "The DFT code and UppASD 6.0.2", "known_error": "On insulators it came within a fifth of the measured ordering temperature for 10 of 16 in our first test, but within a quarter for only 3 of 11 in a second, where it gave 0.5 to 5 times the measured one."}, "notes": ["These values belong to the calculated collinear order, which may well not be the real one, and another order would have others.", "The spins are turned slightly, with all the electrons free to relax, and the energy is mapped on E = −Σ J e·e over pairs of unit vectors, so a positive J favours parallel spins.", "The response is on a k-mesh of 54 points, with 652 empty bands and a smearing of 0.05 eV.", "The response leaves out the U with which the crystal was relaxed.", "The model leaves out anisotropy, which can hold a collinear order against a small gain.", "The Curie–Weiss temperature is much rougher than an ordering temperature, and can have the wrong sign where couplings compete.", "A coupling's neighbours are the number of such pairs that an atom of its first site has, on average.", "For Cr, Mn, Fe and Ni, r²SCAN's couplings are about 1.1 to 1.7 times too strong (judging by Alaei et al., arXiv:2504.15764). Classical spins order too low, which partly hides that in the temperature.", "The remaining notes are on the crystal's structure and ground state.", "In our tests on oxides, the gap in r²SCAN with a U missed measured ones by 0.5 eV on average, and was about as often too wide as too narrow.", "r²SCAN+U can choose the wrong magnetic order, or give one to a crystal that really has none."], "caution": "Some of these results are doubtful; see the notes after them.", "structure": {"cell": {"a": 8.422, "c": 4.214}, "sites": [["Mg", "2e", 0, 0.5, 0.5], ["Mg", "4k", 0.2489, 0.2489, 0.5], ["Mg", "4l", 0.2489, 0, 0], ["Mg", "4n", 0.2489, 0.5, 0], ["Ni", "1b", 0, 0, 0.5], ["V", "1d", 0.5, 0.5, 0.5], ["O", "1a", 0, 0, 0], ["O", "1c", 0.5, 0.5, 0], ["O", "2f", 0, 0.5, 0], ["O", "4j", 0.2499, 0.2499, 0], ["O", "4m", 0.2503, 0, 0.5], ["O", "4o", 0.245, 0.5, 0.5]], "relaxed_in": "r²SCAN+U (U = 2.4 eV on Ni and 1 eV on V)", "starting_structure": "a calculated one from the Materials Project"}, "values": {"neel_temperature_K": null, "mean_field_temperature_K": 242, "curie_weiss_temperature_K": -207, "model_keeps_the_order": false, "magnon_bandwidth_meV": null, "mean_spins_with_what_they_induce_μB": {"Ni": 1.93, "V": 2.96}, "chief_couplings": [{"pair": "Ni–Ni", "distance_Å": 4.21, "neighbours": 2, "spins": "opposed", "J_meV": -30.3}, {"pair": "Ni–Ni", "distance_Å": 8.42, "neighbours": 2, "spins": "parallel", "J_meV": 1.1}, {"pair": "Ni–Ni", "distance_Å": 8.42, "neighbours": 4, "spins": "parallel", "J_meV": 0.0}, {"pair": "V–V", "distance_Å": 4.21, "neighbours": 2, "spins": "opposed", "J_meV": -25.8}, {"pair": "Ni–V", "distance_Å": 7.3, "neighbours": 8, "spins": "opposed", "J_meV": 0.01}]}, "ground_state": {"method": "r²SCAN+U", "program": "dft", "energy_above_hull_meV_per_atom": 32, "magnetic_order": "antiferromagnetic"}, "notes_on_the_results": {"notes": ["In this calculation it is an insulator.", "All of one atom's couplings add up to: Ni +62.5, V +51.9 meV. In such a sum each counts as positive where it favours this order. The model fades them out between 7 and 14 Å, and each sum is of the faded ones, though the chief couplings are given whole. In the model, parallel spins lie 56 meV per spin above this order, with the structure held.", "Cooled in UppASD, the model ends in another collinear order, 0.18 meV per spin below this order. That gain is 0.6% of the cooled state's energy. In that state the Ni–V pairs at 5.96 Å that are parallel in this order have a mean cosine of −1.00, and the Ni–V pairs at 7.30 Å that are opposed in this order have a mean cosine of +1.00.", "In a classical Monte Carlo (UppASD) the cooled state orders at 21 K, against 242 K in mean field. Since that state isn't the collinear order that was calculated, only the mean-field figure, which is nearly the same for both, is given as a value. Its couplings of over a twentieth of the strongest join the spins only into chains. The Monte Carlo's figure then rests on what little holds the order together, and on the shape of the sample that was simulated, so it isn't given as a value. Whether and where the real crystal orders would also depend on quantum fluctuations and on the anisotropy, which is left out.", "With the same couplings, quantum spins that all had one S would have mean-field and Curie–Weiss temperatures (S + 1)/S times as large as these classical ones. But the model's moments differ in size, and if the real spins do too, no such factor holds.", "The remaining notes are on the crystal's structure and ground state.", "The lowest calculated mixture of competing phases rests on the fitted energy of Ni, with which that metal's compounds are usually off by 0.1 eV for each of its atoms, and seldom by over 0.3. Alloys and other metal-rich compounds of Ni are left out in r²SCAN+U, and one of them might lower the mixture."]}, "run_times": {"this_property": ["r²SCAN single point (64 atoms, 36 k-points, spin-polarised, light settings): 15 s on 16 vCPUs (AMD EPYC).", "r²SCAN single point with exchange couplings (64 atoms, 54 k-points, spin-polarised): 24 min on 32 vCPUs (AMD EPYC).", "UppASD, classical Heisenberg Monte Carlo temperature scan with the model's ground state (4 spins and 180 couplings per cell, supercells of some thousands of spins): 32 s on 16 vCPUs (AMD EPYC).", "Together these used 13 vCPU-hours."]}}